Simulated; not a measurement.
{"formula": "TmNi2P2", "space_group": "I4/mmm", "property": "orbital make-up of the electronic states", "method": {"name": "r²SCAN, with Löwdin's projections of the states", "program": "our DFT code", "known_error": "In our tests on 61 crystals, our DFT code and VASP agreed within 0.05 eV on a centre and 1 point on a share nine times in ten, but another choice of orbitals often changes a share by 10 to 60% of itself, and typically moves a centre by 0.1 eV, or by 0.3 for an early metal's d and 0.7 for a metal's p."}, "notes": ["Our DFT code projects the states on free atoms' orbitals, made orthogonal by Löwdin's method, and our own script averages over energy, so counts and shares are approximate.", "A shell's centre is the mean energy of the middle 80% of its filled states, over all its element's atoms, and its marks are the means around their 10% and 90% points. Its count includes its share of the bonds, so a formally empty shell has one too.", "Energies are from the Fermi level, and states are counted down to −12 eV, or −17 for Tm 5d and P 3p. A shell may have gaps between its marks, so its centre is a mean and needn't be a level. Weight in a distant band can pull a mark far out, and the centre too.", "Densities of states are of both spins, and are converged to about 5%, except beside narrow peaks and in dips. Those at the Fermi level are averaged over about 0.1 eV, so beside a steep edge they take in its tail.", "The rest of the states lies in shells that aren't named, such as most elements' outer s, or in no orbital, as between the atoms. Most metals' empty p shells aren't projected on, so their neighbours' counts and shares take in part of that weight.", "The d shell of Tm is wide enough to take in part of the neighbours' states, so its weight in the filled states and at the Fermi level can be too high.", "The remaining notes are on the crystal's structure and ground state.", "Tm is calculated as trivalent, with its 4f electrons held in the core, so their moment and levels are left out. Its PAW file is pslibrary's, regenerated with an added f projector that was set by agreement with VASP."], "structure": {"cell": {"a": 3.828, "c": 9.248}, "sites": [["Tm", "2a", 0, 0, 0], ["Ni", "4d", 0, 0.5, 0.25], ["P", "4e", 0, 0, 0.3773]], "relaxed_in": "r²SCAN", "starting_structure": "a calculated one from the Materials Project"}, "values": {"filled_shells": {"Tm 5d": {"electrons_per_atom": 2.4, "centre_eV": null, "lower_mark_eV": null, "upper_mark_eV": -0.7}, "Ni 3d": {"electrons_per_atom": 8.9, "centre_eV": -2.63, "lower_mark_eV": -4.8, "upper_mark_eV": -0.9}, "P 3p": {"electrons_per_atom": 3.7, "centre_eV": -5.54, "lower_mark_eV": -8.2, "upper_mark_eV": -2.2}}, "states_at_the_fermi_level_per_eV_per_atom": 0.28, "mean_states_per_eV_per_atom_in_ranges_from_the_fermi_level": {"−1.5 to 0 eV": 0.62, "−0.3 to 0 eV": 0.35, "0 to 0.3 eV": 0.24, "0 to 1.5 eV": 0.3}, "shares_at_the_fermi_level_percent": {"Ni 3d": 48, "P 3p": 24, "Tm 5d": 19, "the rest": 9}, "states_at_the_fermi_level_per_eV_per_atom_of_its_element": {"Tm 5d": 0.26, "Ni 3d": 0.33, "P 3p": 0.17}}, "ground_state": {"method": "r²SCAN", "program": "our DFT code", "energy_above_hull_meV_per_atom": 0, "magnetic_order_without_4f_moments": "none"}, "notes_on_the_results": {"notes": ["Part of Tm 5d lies far down, among the s bands, which pull its lower mark down to −11.3 eV, and can pull its centre too, which comes out at −4.06 eV, so neither is given as a value.", "Within 1.5 eV of the Fermi level the density of states, per eV and atom and averaged over about 0.1 eV, is highest (1.19) at −0.85 eV. It stays above half of that from −1.23 to −0.63 eV. Within 1.5 eV of the Fermi level it is lowest (0.18) at +0.70 eV."]}, "run_times": {"this_property": ["Our DFT code, r²SCAN single point with density of states (5 atoms, 10×10×10 k-mesh, 19×19×19 k-mesh for the density of states): 28 s on 4 vCPUs (AMD EPYC)."]}}